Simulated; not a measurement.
{"formula": "Pt12ZnSb3", "space_group": "P4/mmm", "property": "plasma frequency and Fermi velocity", "method": {"name": "r²SCAN", "program": "The DFT code and BoltzTraP2 26.3.1", "known_error": "In our tests on 28 metals, its plasma frequencies missed the measured ones by 13% in the median and were mostly too high, most of all in the magnets Fe and FeSn, at 1.7 and 2.6 times the measured."}, "notes": ["BoltzTraP2 interpolated the bands from 207 irreducible k-points. The sums over the Fermi surface are at 300 K, without spin–orbit coupling. The plasma frequency is Drude's, unscreened. All electrons are taken to have one mean free path λ, which isn't calculated. Correlations that make electrons heavier are left out."], "structure": {"cell": {"a": 4.021, "c": 16.027}, "sites": [["Pt", "1a", 0, 0, 0], ["Pt", "1b", 0, 0, 0.5], ["Pt", "2g", 0, 0, 0.2513], ["Pt", "4i", 0, 0.5, 0.1186], ["Pt", "4i", 0, 0.5, 0.3746], ["Zn", "1c", 0.5, 0.5, 0], ["Sb", "1d", 0.5, 0.5, 0.5], ["Sb", "2h", 0.5, 0.5, 0.2355]], "relaxed_in": "r²SCAN", "starting_structure": "a calculated one from the Alexandria database"}, "values": {"plasma_frequency_eV": 2.47, "rms_fermi_velocity_1e5_m_per_s": 3.05, "resistivity_times_mean_free_path_1e-16_ohm_m2": 28.1, "lowest_plasma_frequency_eV": 1.82, "highest_plasma_frequency_eV": 2.74, "resistivity_times_mean_free_path_along_best_axis_1e-16_ohm_m2": 24.2, "resistivity_times_mean_free_path_along_worst_axis_1e-16_ohm_m2": 41.4}, "ground_state": {"method": "r²SCAN", "program": "dft", "energy_above_hull_meV_per_atom": 81, "magnetic_order": "none"}, "notes_on_the_results": {"notes": ["The plasma frequency is 2.74 eV in the ab plane and 1.82 along c, with a root mean square of 2.47. On their own k-mesh, these sums have 0.41 states per eV and atom at the Fermi level.", "The resistivity times λ is 24.2 × 10⁻¹⁶ Ω m² in the ab plane and 41.4 along c, with a harmonic mean of 28.1.", "The remaining notes are on the crystal's structure and ground state.", "Spin–orbit coupling takes the ground state's density of states at the Fermi level from 0.41 to 0.31 per eV per atom."]}, "run_times": {"this_property": ["r²SCAN single point with band energies, 5 runs (16 atoms, 196 k-points): from 12 s (bands at 40 k-points) to 42 s (bands at 207 k-points) on 16 vCPUs, summing to 2.5 min.", "BoltzTraP2, band interpolation and Boltzmann transport, 3 runs (16 atoms, 12 bands): from 3 s (40 irreducible k-points) to 3 s (207 irreducible k-points) on 4 vCPUs (Intel Xeon), summing to 9 s.", "Together these used 41 vCPU-minutes."]}}